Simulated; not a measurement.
{"formula": "Ca5Si2O8(CO3)", "space_group": "P2_1/c", "property": "point defect", "of": {"defect": "La on Ca's site", "site": ["Ca", "4e", 0.0445, 0.0608, 0.2602]}, "method": {"name": "HSE06 supercell at one k-point, with the atoms held where r²SCAN left them after a search in PBEsol, and corrected for its size", "program": "VASP 6.6.1, with our DFT code for the band gap and the permittivities, and pydefect 0.10.1 for the correction"}, "notes": ["Where La has a partly filled d or f shell, its levels are less sure, since its structures and spins come from semilocal functionals, and a hybrid too can misplace such a shell.", "This La has its usual valence at a charge of +1, so at −1 the last electrons may be trapped on the host's atoms beside it. Only the nearest neighbours are listed, so longer bonds may be left out.", "The remaining notes are on the crystal's structure and ground state.", "The gap in r²SCAN is typically 20 to 30% too narrow, by our tests."], "caution": "Some of these results are doubtful; see the notes after them.", "values": {"host_band_gap_eV": 6.39, "stable_charges": [1, -1], "transition_levels": [{"charges": "+1/-1", "above_valence_band_eV": 4.96, "below_conduction_band_eV": 1.44}]}, "structure": {"cell": {"a": 14.145, "b": 6.687, "c": 10.456, "beta": 101.35}, "sites": [["Ca", "4e", 0.0445, 0.0608, 0.2602], ["Ca", "4e", 0.111, 0.7418, 0.0323], ["Ca", "4e", 0.3262, 0.0082, 0.1333], ["Ca", "4e", 0.3308, 0.0086, 0.5458], ["Ca", "4e", 0.4264, 0.6599, 0.3595], ["Si", "4e", 0.1044, 0.2497, 0.0266], ["Si", "4e", 0.4434, 0.223, 0.3666], ["C", "4e", 0.2196, 0.6994, 0.3114], ["O", "4e", 0.0305, 0.1617, 0.8991], ["O", "4e", 0.0337, 0.1523, 0.6162], ["O", "4e", 0.1288, 0.7181, 0.2924], ["O", "4e", 0.1653, 0.0686, 0.1095], ["O", "4e", 0.17, 0.0766, 0.4769], ["O", "4e", 0.2638, 0.6974, 0.2141], ["O", "4e", 0.2703, 0.688, 0.4289], ["O", "4e", 0.3887, 0.1667, 0.7349], ["O", "4e", 0.4031, 0.505, 0.8607], ["O", "4e", 0.418, 0.1641, 0.9948], ["O", "4e", 0.4406, 0.7415, 0.1265]], "relaxed_in": "r²SCAN", "starting_structure": "a measured one from the Crystallography Open Database"}, "ground_state": {"method": "r²SCAN", "program": "our DFT code", "energy_above_hull_meV_per_atom": 0, "magnetic_order": "none"}, "notes_on_the_results": {"notes": ["Charges from +1 to −1 were calculated, in a supercell of 152 atoms whose images lie 12.4 Å apart. There, at one mean-value k-point, away from Γ, VASP relaxed 13 defect structures with PBEsol, and then, with r²SCAN, the best at each charge that the defect held. A relaxation stops, often at its first step in the second functional, once it is predicted to gain under 4 meV more in the first or 8 meV in the second, and that gain is counted. One that runs out of steps may have up to 50 meV left. The size correction (after Kumagai and Oba) uses a static permittivity of 8.6 to 11.8 by axis. Of three sites it is on the one that is lowest at a charge of +1, by 0.12 and 0.55 eV in PBEsol. Its other charges were started only there, and on another site its levels may differ. Of the five sites that Ca has, only three were calculated.", "VASP then ran HSE06 on three of the defect's structures and on the perfect cell, with the atoms held. Those are the states that were stable in r²SCAN or might become so, with any other spin that lay lowest in PBEsol but that neither of the two could hold, and the hybrid hasn't tested any other charge. The valence-band top is the perfect cell's highest level, moved by r²SCAN's step from its k-point to the true top, and the gap of 6.4 eV is HSE06's by our DFT code.", "As the Fermi level rises through the gap, the defect's charge goes from +1 to −1. (+1/−1) lies 4.96 eV above the valence-band top and 1.44 eV below the conduction-band bottom. It takes more than one electron at once (negative U), and there the charge 0 lies 0.20 eV higher.", "Counting from the valence-band top, the study from r²SCAN's energies, in the same gap, has (+1/−1) at 4.81 eV.", "At a charge of +1, it has 8 O at 2.36 to 2.60 Å, where Ca had 8 O at 2.33 to 2.62 Å. At a charge of −1, it has 7 O at 2.40 to 2.56 Å and 1 C at 2.75 Å, where Ca had 8 O at 2.33 to 2.62 Å (of which 1 O is now 2.99 Å away), and lies 0.4 Å off the site.", "HSE06 often makes so wide a gap too narrow, by a few tenths of an eV or, in the widest, by over 2 eV, so levels may lie further from one edge or both than is given, and one just inside the true gap may be missed."], "on_the_method": {"known_error": "Twenty donors' levels were 0.13 eV from measured ones on average, but the eight deeper than 0.1 eV were 0.3 off and the worst 1.2."}}, "run_times": {"this_property": ["Our DFT code, r²SCAN single point (76 atoms, 12 k-points): 11 s on 16 vCPUs (AMD EPYC).", "Our DFT code, HSE06 single point with band energies (76 atoms, 9 k-points, bands at 1 k-point): 6.3 min on 32 vCPUs (AMD EPYC).", "Our DFT code, r²SCAN single point with band energies (76 atoms, 30 k-points, bands at 4 k-points): 28 s on 16 vCPUs (AMD EPYC).", "Our DFT code, r²SCAN DFPT Γ-point phonons, permittivity and Born charges with their ground state (76 atoms, 12 k-points, further k-points of its own for the field's response): 6.1 min on 16 vCPUs (AMD EPYC).", "pydefect, finite-size charge corrections, 14 runs: 2 to 3 s each on 4 vCPUs, summing to 35 s.", "Its runs, timed or not, include those on the perfect crystal, and the semilocal search for the defect's structures."]}}